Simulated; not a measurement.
{"step": "MoN(CO)* → MoN* + CO*", "face": "β-Mo₂N(001)", "about": "Part of a network of reactions for the thermal atomic layer deposition of Mo2N on itself. The slab was cut from the crystal at rev-vdW-DF2's lattice (a = 4.244, c = 7.987 Å), and is 10.3 Å thick, with its lowest 67% of atoms held and Mo and N outermost. In rev-vdW-DF2 it had the lowest surface energy of 12 endings with the film's own formula, of 8 low-index faces that aren't polar, each in its smallest cell. In rev-vdW-DF2's tests of this slab with Cl, CO and an adatom, a finer k-mesh than the energies' moved an energy of adsorption by up to 0.03 eV (1.3%), a wider cell (where the site was the same) by 0.01 eV (0.4%), and more held layers by 0.01 eV (0.6%), where the percentages are of those energies' mean size. In rev-vdW-DF2 3.5% of the bulk crystal's phonon modes are imaginary, down to 125i cm⁻¹, so it may distort, though this slab didn't. By that functional's static energies this ending would take up more N wherever the film is stable, so a lone fragment here binds to a face that would probably be partly covered. Vibrations are taken on a rigid slab, so by the reduced mass the stretch of a bond to one of its N, other than H's, can be a quarter or more too low. The film is taken to be this form of the crystal, though it may grow in another, or be amorphous.", "method": "Plane-wave PAW DFT in our DFT code. rev-vdW-DF2 made the structures and vibrations, from starts that learned potentials proposed, and r²SCAN+rVV10, optB88-vdW and RPBE are single points on those structures. optB88-vdW is close kin to rev-vdW-DF2, so their agreement shows little, and RPBE has no dispersion, so it binds large fragments too weakly. A star marks what is adsorbed. Each fragment is alone in its cell on a clean face, where a film that grows is crowded and rough. Energies are electronic, with no zero-point energy unless they say so. The slab is Mo72N36, with its lowest 72 atoms held, in a cell of 1.08 nm² by 27.5 Å, with a dipole correction. Its k-mesh is 2×2 shifted for structures and 3×3 shifted for energies, which are extrapolated from a Gaussian smearing of 0.2 eV. Each energy had a search for lower electronic states. rev-vdW-DF2's also tested for a magnet, and the other methods have spin only where it found one. Wavenumbers are with the slab held still, so by the reduced mass the stretch of a bond to one of its atoms is too low, by up to about half where that atom is much the lighter. Reactants and products are each at their lowest found, and apart, from runs that aren't among those timed here. Atoms count as bonded within 1.22 times the sum of their covalent radii plus 0.1 Å, and hollows of different stacking aren't told apart.", "search": "The learned potential PET-MAD began 18 scans and 40 guesses with the bonds half made, and refined the lowest, which it also tried at 24 other places. Another learned potential climbed from 32 copies of the lowest tops. DFT tried 5 of the lowest paths, and a lower one may exist. Moves between sites and conformers are taken to be faster than the step. One calculator jumped between all these structures, which is the likely cause of any warning on its trajectory's energy.", "known_errors": ["Against 15 barriers of small molecules on Ru, Rh, Ir and NiAl, derived from measurements (three are those of functionals that match molecular beams, one of them RPBE), the mean absolute error was 0.41 eV (46% of the mean size) in rev-vdW-DF2, 0.50 (55%) in r²SCAN+rVV10, 0.35 (39%) in optB88-vdW and 0.16 (18%) in RPBE. On average rev-vdW-DF2 put the 7 from the gas 0.56 eV (77%) too low, the 5 splittings on the surface 0.29 eV (31%) too low and the 3 recombinations 0.28 eV (22%) too high. In rev-vdW-DF2, 29 differences between them of over 0.2 eV (0.87 on average) were 58% off, and 86% had the right sign. So rev-vdW-DF2 missed our pass mark (0.2 eV and 25%, with differences under 50% off and 85% right in sign). RPBE met it. Trends between faces are barely tested. No measured case had a halogen, a precursor or a large ligand, or was on Mo or a silicide.", "In all 26 whole reactions that were checked against tabulated enthalpies (of metal halides, carbonyls and RuO₄), all four methods put the way from the gaseous precursor to the film too far uphill, by a mean 1.6 to 1.9 eV a molecule (47% to 57% of the mean size). Their spread doesn't show this error, and how it's shared among the steps is unknown.", "A random 162 steps were searched again on PET-MAD alone, about three times as hard and from another seed. In rev-vdW-DF2 its top was over 0.1 eV lower (about 14% of a typical barrier) in 24, and that much higher in 11. Only 10 of the lower ones were converged saddles that lead to the products, and those were at most 0.5 eV lower.", "As a test of the program alone, VASP made r²SCAN+rVV10 single points on the same structures for 1099 steps of smaller fragments without spin. Its barriers differed from our DFT code's by a mean 0.004 eV (0.6% of their mean size), and by at most 0.03."], "outcome": "The top is a saddle that was converged on DFT's forces, with a negative curvature along its mode. DFT relaxations from its two sides gave the structures before and after it. Those could stop at 0.05 eV/Å, so either may be a shelf and no true minimum. The saddle's mode hardly changes the reacting Mo–C distance, so it's mainly another motion, such as a turn, a slide or an approach to the slab.", "top_above_the_reactants_eV": {"rev-vdW-DF2": 0.24, "r²SCAN+rVV10": 0.28, "optB88-vdW": 0.24, "RPBE": 0.24, "range": "0.04 eV, 16% of their mean size (0.04 eV without RPBE)"}, "reaction_energy_eV": {"rev-vdW-DF2": -0.01, "r²SCAN+rVV10": 0.08, "optB88-vdW": 0.06, "RPBE": 0.3, "range": "0.31 eV, 276% of their mean size (0.09 eV without RPBE)", "signs": "too near zero to tell"}, "rates": {"about": "By transition-state theory, at kT/h over the highest in free energy of the top and the two sides, with no tunnelling, diffusion or count of equivalent paths. Where two fragments meet, a constant is per site, and is to be multiplied by both coverages. The adsorbate's atoms vibrate harmonically on a rigid slab, with imaginary modes and those under 50 cm⁻¹ raised to that, which understates the entropy of what is loosely bound.", "°C": [200, 300, 400], "forward": {"rev-vdW-DF2_zero_point_change_to_the_top_eV": -0.01, "rev-vdW-DF2_prefactor_over_the_top_at_300_°C_per_s": "6.5e+12", "log10_rate_constant_per_s": {"rev-vdW-DF2": [10.3, 10.8, 11.1], "r²SCAN+rVV10": [9.9, 10.5, 10.8], "optB88-vdW": [10.4, 10.9, 11.2], "RPBE": [9.9, 10.5, 11.0], "range": [0.5, 0.4, 0.4], "range_without_RPBE": [0.5, 0.4, 0.4]}}, "backward": {"rev-vdW-DF2_zero_point_change_to_the_top_eV": 0.02, "rev-vdW-DF2_prefactor_over_the_top_at_300_°C_per_s": "9.0e+12", "log10_rate_constant_per_s": {"rev-vdW-DF2": [10.0, 10.6, 10.9], "r²SCAN+rVV10": [10.6, 11.1, 11.4], "optB88-vdW": [10.8, 11.2, 11.5], "RPBE": [13.0, 13.1, 13.1], "range": [3.0, 2.5, 2.2], "range_without_RPBE": [0.8, 0.6, 0.6]}}}, "in_rev-vdW-DF2": {"apart": {"MoN(CO)*": "Mo to 4 Mo; C to 1 Mo; N to 1 Mo", "MoN*": "Mo to 4 Mo; N to 2 Mo", "CO*": "C to 4 Mo; O to 1 Mo"}, "along_the_path": {"before": {"eV_against_the_top_on_the_structures_mesh": -0.25, "parting_Mo1–C2_Å": 2.33, "bonded": "Mo to 4 Mo; C to 1 Mo; N to 1 Mo"}, "top": {"eV_against_the_top_on_the_structures_mesh": 0.0, "parting_Mo1–C2_Å": 3.27, "bonded": "Mo to 4 Mo; C to 2 Mo; N to 1 Mo"}, "after": {"eV_against_the_top_on_the_structures_mesh": -0.05, "parting_Mo1–C2_Å": 3.38, "bonded": "Mo to 4 Mo; C to 2 Mo; O to 1 Mo; N to 1 Mo"}}, "at_the_top": {"bonds_to_the_slab_Å": {"Mo1–Mo(s)": [2.66, 2.66, 2.75, 2.83], "C2–Mo(s)": [1.97, 2.58], "N4–Mo(s)": [2.0]}, "own_bonds_Å": {"C2–O3": 1.19, "Mo1–N4": 1.76}, "bader_charge_e": -1.02, "bader_charges_e": {"Mo1": 0.6, "C2": 0.49, "O3": -1.14, "N4": -0.97}, "work_function_eV": {"clean": 4.15, "with_it": 4.44}, "d_band_centre_of_the_bonded_atoms_when_clean_eV": -0.31, "largest_move_of_a_slab_atom_Å": 0.19, "wavenumbers_cm-1": "73i 74 105 123 172 272 346 383 465 470 815 1712", "structure_Å": "Mo1 0.00 0.00 1.55; C2 2.58 2.01 1.44; O3 3.38 2.10 2.32; N4 -1.24 -1.22 1.76; Mo(s) 1.58 1.56 -0.20; Mo(s) -1.51 -1.48 -0.20; Mo(s) 1.37 -1.43 -0.22; Mo(s) -1.41 1.41 -0.21; Mo(s) 4.48 1.56 -0.26"}}, "notes": ["In RPBE the top lies below the reactants or the products, so the barrier is only the rise to the higher of those."], "run_times": ["a search for a fragment's poses with the learned potential PET-MAD (112 atoms): 1,130 s on 16 vCPUs (AMD EPYC).", "a search for a step's saddles with the learned potential PET-MAD (112 atoms): 2,064 s on 16 vCPUs (Intel Xeon).", "rev-vdW-DF2 search for a saddle and its ends in our DFT code, with the learned potential PET-MAD choosing the steps, 2 runs (112 atoms): 1,855 to 1,978 s each on 16 vCPUs (AMD EPYC, Intel Xeon).", "rev-vdW-DF2 relaxation of a slab in our DFT code (108 atoms): 56 s on 16 vCPUs (AMD EPYC).", "rev-vdW-DF2 single point on a slab in our DFT code, with a search for lower electronic states, 3 runs (108 to 112 atoms): 31 to 1,487 s each on 16 vCPUs (AMD EPYC, Intel Xeon).", "r²SCAN+rVV10 single point on a slab in our DFT code, with a search for lower electronic states, 2 runs (108 to 112 atoms): 227 to 1,101 s each on 16 vCPUs (AMD EPYC, Intel Xeon).", "optB88-vdW single point on a slab in our DFT code, with a search for lower electronic states, 2 runs (108 to 112 atoms): 95 to 106 s each on 16 vCPUs (Intel Xeon).", "RPBE single point on a slab in our DFT code, with a search for lower electronic states, 2 runs (108 to 112 atoms): 91 to 122 s each on 16 vCPUs (Intel Xeon).", "searches for saddles and their ends with a learned potential, and not DFT (112 atoms): 24 s on one shared H100.", "rev-vdW-DF2 force constants of an adsorbate by finite differences in our DFT code (112 atoms): 537 s on 16 vCPUs (AMD EPYC)."]}